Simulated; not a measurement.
{"formula": "ZrTiGe2Sb2", "space_group": "P4mm", "property": "Bader charges", "method": {"name": "r²SCAN, with Bader's analysis of the density", "program": "our DFT code", "known_error": "In our tests on over 100 crystals, our DFT code's and VASP's mean charges of an element differed by 0.01 e in the median, and by about 0.3 e at most, in perchlorates, where our DFT code's match a calculation with all the electrons."}, "notes": ["Sites are numbered by element in the order of the structure's list, and are given only where an element's atoms differ by 0.05 e or more.", "A Bader charge is not an oxidation state: in a salt it's usually smaller, and in an alloy it also counts how the atoms share the space.", "Our own script averages the atoms' charges, and gives any maximum of the density on a bond between two like atoms of a non-metal or metalloid to those atoms.", "Electrons between the atoms, as in an electride, count as an atom's unless the density has a maximum there.", "The values leave out spin–orbit coupling."], "structure": {"cell": {"a": 3.762, "c": 8.482}, "sites": [["Zr", "1a", 0, 0, 0], ["Ti", "1b", 0.5, 0.5, 0.496], ["Ge", "2c", 0.5, 0, 0.2573], ["Sb", "1a", 0, 0, 0.625], ["Sb", "1b", 0.5, 0.5, 0.8505]], "relaxed_in": "r²SCAN", "starting_structure": "a calculated one from the Open Quantum Materials Database"}, "values": {"mean_charges_e": {"Zr": 1.45, "Ti": 1.3, "Ge": -0.6, "Sb": -0.77}, "charges_of_unlike_sites_e": {"Sb1": -0.7, "Sb2": -0.84}, "mean_basin_volumes_Å3": {"Zr": 14.8, "Ti": 11.1, "Ge": 19.9, "Sb": 27.1}}, "ground_state": {"method": "r²SCAN", "program": "our DFT code", "energy_above_hull_meV_per_atom": 16, "magnetic_order": "none"}, "run_times": {"this_property": ["Our DFT code, r²SCAN single point with Bader charges (6 atoms, 726 k-points): 20 s on 4 vCPUs (AMD EPYC)."]}}